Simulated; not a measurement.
{"formula": "Ag4SbS4", "space_group": "Cmcm", "property": "Bader charges", "method": {"name": "r²SCAN, with Bader's analysis of the density", "program": "our DFT code", "known_error": "In our tests on over 100 crystals, our DFT code's and VASP's mean charges of an element differed by 0.01 e in the median, and by about 0.3 e at most, in perchlorates, where our DFT code's match a calculation with all the electrons."}, "notes": ["A Bader charge is not an oxidation state: in a salt it's usually smaller, and in an alloy it also counts how the atoms share the space.", "Our own script averages the atoms' charges, and gives any maximum of the density on a bond between two like atoms of a non-metal or metalloid to those atoms.", "Electrons between the atoms, as in an electride, count as an atom's unless the density has a maximum there.", "The values leave out spin–orbit coupling."], "structure": {"cell": {"a": 10.202, "b": 9.11, "c": 8.923}, "sites": [["Ag", "8e", 0.1828, 0, 0], ["Ag", "8g", 0.1442, 0.2654, 0.25], ["Sb", "4c", 0, 0.6949, 0.25], ["S", "8f", 0, 0.2077, 0.0152], ["S", "8g", 0.1966, 0.5379, 0.25]], "relaxed_in": "r²SCAN", "starting_structure": "a calculated one from the Alexandria database"}, "values": {"mean_charges_e": {"Ag": 0.44, "Sb": 1.33, "S": -0.77}, "mean_basin_volumes_Å3": {"Ag": 21.0, "Sb": 23.0, "S": 25.0}}, "ground_state": {"method": "r²SCAN", "program": "our DFT code", "energy_above_hull_meV_per_atom": 102, "magnetic_order": "none"}, "run_times": {"this_property": ["Our DFT code, r²SCAN single point with Bader charges (18 atoms, 240 k-points): 37 s on 16 vCPUs (Intel Xeon)."]}}